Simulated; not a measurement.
{"formula": "NbMn4P2", "space_group": "P4_2/mnm", "property": "optical response and colour of a metal", "method": {"name": "r²SCAN", "program": "dft", "known_error": "In our tests on 21 metals, its reflectance near 633 nm missed the measured one by 4 percentage points in the median, but by 19 to 28 in copper, TiN and AuAl₂, and in an earlier test by 38 in VN."}, "notes": ["The spectrum is that of independent particles, without local fields or spin–orbit coupling. The free electrons' damping isn't calculated, but taken as 0.1 eV. The transitions between bands are smeared by 0.1 eV, and their lifetimes, which would smooth peaks and dips, are left out.", "A reflectance is a flat surface's at normal incidence, and the colour is that of its mirror reflection in daylight. They and ε are means over polarisations. The film is free-standing and has that mean ε, and the sunlight is AM1.5G. The sphere is far smaller than the wavelength, and a value for a range is a mean over photon energy.", "These are the figures of the magnetic order that is given, and can change much with that order. The plasma energy and colour can be far off if the moments are false.", "The lowest plasmon is taken as the first energy at which ε₁ rises through zero with an ε₂ under 2, or under 5 if that zero is sharp. The strongest peak of energy loss can lie far higher. Over 8 eV ε₁ often grazes zero, so the plasmon can be many eV wide, and another zero could have counted. Its energy hasn't been tested against measurement.", "The remaining notes are on the crystal's structure and ground state.", "r²SCAN can give a metal moments that are too large, or that the real one lacks, and can choose the wrong order."], "structure": {"cell": {"a": 6.813, "c": 3.746}, "sites": [["Nb", "2a", 0, 0, 0], ["Mn", "8i", 0.1546, 0.5919, 0], ["P", "4f", 0.2872, 0.2872, 0]], "relaxed_in": "r²SCAN", "starting_structure": "a calculated one, made by putting other elements into a structure from the Materials Project or the Crystallography Open Database and relaxing it with the learned potential PET-OMat"}, "values": {"unscreened_plasma_energy_of_free_electrons_eV": 2.34, "least_unscreened_plasma_energy_over_polarisations_eV": 2.06, "polarisation_of_plasmon_and_onset": "across c", "lowest_plasmon_eV": 21.48, "interband_onset_eV": null, "reflectance_percent": {"450 nm": 53, "550 nm": 52, "633 nm": 54, "650 nm": 54}, "permittivity_at_633_nm": {"ε1": 2.0, "ε2": 22}, "interband_ε2": {"0.5 eV": 78, "0.75 eV": 62, "1 eV": 42, "1.25 eV": 36, "1.5 eV": 30, "2 eV": 22, "3 eV": 17, "5 eV": 9.1}, "colour_CIELAB": {"L*": 78, "a*": 1, "b*": 0, "C*": 1}, "sunlight_absorbed_by_an_opaque_piece_percent": 42, "daylight_through_a_10_nm_film_percent": 21, "width_of_hyperbolic_range_eV": 0.0, "absorption_of_a_small_sphere_in_water_um2_per_um3": {"400 to 700 nm": 12, "700 to 1350 nm": 4.3}, "mean_interband_ε2_from_800_to_2500_nm": 48}, "ground_state": {"method": "r²SCAN", "program": "dft", "energy_above_hull_meV_per_atom": 127, "magnetic_order": "antiferromagnetic"}, "notes_on_the_results": {"notes": ["The free electrons' plasma energy is 2.34 eV (2.5 across c and 2.1 along c). The plasmon is given for light polarised across c, where the crystal conducts best. That polarisation's ε₁ first rises through zero at 0.40 eV, but with an ε₂ of 101 that is too damped to count as a plasmon. The lowest zero that is sharp, or has little loss, is the plasmon at 21.48 eV.", "For light polarised across c, the ε₂ of the transitions between bands is already over 1 at 0.3 eV, the lowest energy that is looked at, so no onset is given. A clear window, in which it stays under 1 just above the plasmon, is looked for only where the plasmon lies under 5 eV.", "At 633 nm, depending on the polarisation, it reflects 56% across c and 48% along c, a contrast of 8 points.", "The absorption of a small sphere of it in water has no strong, clear peak between 0.5 and 5 eV, but rises to 53 μm² per μm³ by 5 eV. The sphere's plasmon needs ε₁ near −3.5 and a small ε₂.", "From 2.69 eV to 4.14 eV, ε₁ is negative for one polarisation and positive for another, and that is the widest of several such stretches. But to count as hyperbolic it has to be larger in size than ε₂ in both, and no such range is 0.05 eV wide. Within that stretch it comes nearest at 3.88 eV, where ε is −1.7 + 12i across c and 4.1 + 16i along c."]}, "run_times": {"this_property": ["r²SCAN single point with independent-particle optics (14 atoms, 504 k-points, 252-point k-mesh for the optics, 190 bands, k·p interpolation between the k-points, spin-polarised): 87 s on 16 vCPUs (AMD EPYC)."]}}